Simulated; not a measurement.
{"formula": "CaRhIrSn2", "space_group": "P4/nmm", "property": "band gap", "method": {"name": "HSE06, without phonons or spin–orbit coupling", "program": "dft", "known_error": "In our tests HSE06 closed several narrow gaps, of up to 0.3 eV, and an optical one of 0.75 eV. A zero can also be false where the real crystal has a lower symmetry."}, "values": {"band_gap_eV": 0.0, "band_gap_with_spin_orbit_eV": null}, "structure": {"origin_choice": 2, "cell": {"a": 4.464, "c": 10.766}, "sites": [["Ca", "2c", 0.25, 0.25, 0.2441], ["Rh", "2a", 0.75, 0.25, 0], ["Ir", "2c", 0.25, 0.25, 0.6338], ["Sn", "2b", 0.75, 0.25, 0.5], ["Sn", "2c", 0.25, 0.25, 0.8744]], "relaxed_in": "r²SCAN", "starting_structure": "a calculated one from the Open Quantum Materials Database"}, "ground_state": {"method": "r²SCAN", "program": "dft", "energy_above_hull_meV_per_atom": 11, "band_gap_eV": 0.0, "band_gap_with_spin_orbit_eV": 0.0, "magnetic_order": "none"}, "notes_on_the_results": {"notes": ["HSE06 with spin–orbit coupling wasn't run, since so plain a metal would have no gap with it either."]}, "run_times": {"this_property": ["HSE06 single point with band energies (10 atoms, 72 k-points, bands at 8 k-points): 33 s on 16 vCPUs (AMD EPYC)."]}}